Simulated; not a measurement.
{"formula": "Ba2ZrO4", "space_group": "I4/mmm", "property": "point defect", "of": {"defect": "Zr on Ba's site"}, "method": {"name": "DD-RSH-CAM supercell at one k-point, with the atoms held where r²SCAN left them after a search in PBEsol, and corrected for its size", "program": "VASP 6.6.1, with our DFT code for the band gap and the permittivities, and pydefect 0.10.1 for the correction", "known_error": "This sort of defect wasn't checked systematically, but donors' levels deeper than 0.1 eV were 0.4 eV from measured ones on average, and anion vacancies' 0.2 eV."}, "notes": ["Charges from +2 to 0 were calculated, in a supercell of 63 atoms whose images lie 11.2 Å apart. There, at one mean-value k-point, away from Γ, VASP relaxed ten defect structures with PBEsol, and then, with r²SCAN, the best at each charge that the defect held. A relaxation stops, often at its first step in the second functional, once it is predicted to gain under 4 meV more in the first or 8 meV in the second, and that gain is counted. One that runs out of steps may have up to 50 meV left. The size correction (after Kumagai and Oba) uses a static permittivity of 20 to 44 by axis.", "VASP then ran DD-RSH-CAM on four of the defect's structures and on the perfect cell, with the atoms held. Those are the states that were stable in r²SCAN or might become so, and the hybrid hasn't tested any other charge. The valence-band top is the perfect cell's highest level, moved by r²SCAN's step from its k-point to the true top, and the gap of 5.9 eV is DD-RSH-CAM's by our DFT code. DD-RSH-CAM's share of exact exchange falls from 100% at short range to 24% at long range, which is the inverse of the crystal's electronic permittivity, and is half way between at 0.3 Å. Where a band edge is made of d levels whose shell isn't full, DD-RSH-CAM's gap can be far too wide: by 1 to 3 eV in the monoxides from MnO to NiO (Liu et al., 2020, J. Phys.: Condens. Matter 32, 015502). In our tests it is 0.7 eV too wide in TiO₂, whose shell is empty, and in LiCoO₂, whose cobalt has no moment, it is 6.5 eV where HSE06 gives 4.2.", "The remaining notes are on the crystal's structure and ground state.", "The gap in r²SCAN is typically 20 to 30% too narrow, by our tests."], "caution": "Some of these results are doubtful; see the notes after them.", "structure": {"cell": {"a": 4.196, "c": 13.474}, "sites": [["Ba", "4e", 0, 0, 0.3527], ["Zr", "2a", 0, 0, 0], ["O", "4c", 0, 0.5, 0], ["O", "4e", 0, 0, 0.1572]], "relaxed_in": "r²SCAN", "starting_structure": "a calculated one from the Materials Project"}, "values": {"host_band_gap_eV": 5.94, "stable_charges": [2, 1, 0], "further_charges_may_be_stable": true, "transition_levels": [{"charges": "+2/+1", "above_valence_band_eV": 4.98, "below_conduction_band_eV": 0.96}, {"charges": "+1/0", "above_valence_band_eV": 5.32, "below_conduction_band_eV": 0.61}]}, "ground_state": {"method": "r²SCAN", "program": "our DFT code", "energy_above_hull_meV_per_atom": 0, "magnetic_order": "none"}, "notes_on_the_results": {"notes": ["As the Fermi level rises through the gap, the defect's charge goes from +2 to +1, then 0. (+2/+1) lies 4.98 eV above the valence-band top and 0.96 eV below the conduction-band bottom. (+1/0) lies 5.32 eV above the valence-band top and 0.61 eV below the conduction-band bottom. No negative state was found to be stable in the gap.", "Counting from the valence-band top, the study from r²SCAN's energies, in HSE06's gap of 4.6 eV, has (+2/+1) at 4.26 eV; (+1/0) at 4.48 eV. That puts (+2/+1) 0.34 eV and (+1/0) 0.12 eV below HSE06's conduction-band bottom.", "At a charge of +2, it has 5 O at 1.98 to 2.18 Å, where Ba had 9 O at 2.63 to 2.97 Å, and lies 0.3 Å off the site, and 4 O atoms have moved 0.8 Å towards the defect's site. At a charge of +1, with one unpaired electron and 79% of the atoms' spin on one Zr, it has 4 O at 2.02 to 2.31 Å, where Ba had 9 O at 2.63 to 2.97 Å, and lies 0.9 Å off the site. At a charge of 0, it has 4 O at 2.06 to 2.34 Å, where Ba had 9 O at 2.63 to 2.97 Å, and lies 1.0 Å off the site.", "At a charge of +2, DD-RSH-CAM leaves a force of 0.8 eV/Å, net of any in the perfect cell, on an atom, so that state might gain up to some tenths of an eV by relaxing.", "Where Zr has a partly filled d or f shell, its levels are less sure, since its structures and spins are r²SCAN's, and a hybrid too can misplace such a shell. No run was made at a negative charge, since the search stops where PBEsol shows no level of the defect's own for more electrons, so such a state isn't ruled out.", "Places off the site weren't searched at a charge of +2, and so small an ion may lie lower at one. Only the nearest neighbours are listed, so longer bonds may be left out."]}, "run_times": {"this_property": ["Our DFT code, r²SCAN DFPT permittivity and Born charges with their ground state (7 atoms, 72 k-points, 72-point k-mesh for the density and further k-points of its own for the field's response): 15 s on 4 vCPUs (Intel Xeon 6975P-C).", "Our DFT code, RPA@r²SCAN dielectric matrix at one q-point with its ground state (7 atoms, 9 k-points, 1,065 empty bands, 150 eV screening cutoff): 7 s on 16 vCPUs (AMD EPYC).", "Our DFT code, DD-RSH-CAM single point (7 atoms, 75 k-points): 11 s on 16 vCPUs (AMD EPYC).", "Our DFT code, DD-RSH-CAM's screened stand-in single point with band energies (7 atoms, 75 k-points, bands at 3 k-points): 28 s on 16 vCPUs (AMD EPYC).", "Our DFT code, r²SCAN single point (7 atoms, 72 k-points): 6 s on 4 vCPUs (AMD EPYC).", "Our DFT code, HSE06 single point with band energies (7 atoms, 75 k-points, bands at 3 k-points): 19 s on 16 vCPUs (AMD EPYC).", "Our DFT code, r²SCAN single point with band energies (7 atoms, 147 k-points, bands at 4 k-points): 6 s on 4 vCPUs (AMD EPYC).", "Our DFT code, r²SCAN DFPT Γ-point phonons, permittivity and Born charges with their ground state (7 atoms, 72 k-points, 72-point k-mesh for the density and further k-points of its own for the field's response): 48 s on 4 vCPUs (Intel Xeon Platinum 8259CL).", "pydefect, finite-size charge corrections, 15 runs: 2 to 4 s each on 4 vCPUs, summing to 40 s.", "Its runs, timed or not, include those on the perfect crystal, and the semilocal search for the defect's structures."]}}